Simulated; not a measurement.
{"series": "The ions of V(OMe)ₙ, in the gas", "what_changes": "the number of OMe ligands, n", "about": "These values are gathered from the members' own records, and the series may have further members that aren't given here. A pair of members is compared in the methods that have both. The methods disagree on it if two put it in opposite orders, each by more than any stated margin, and it's otherwise too close to tell if one is within that margin. Signs are counted likewise. A percentage is null where the mean size is within the margin. Agreement between methods doesn't show that they're right.", "quantities": [{"quantity": "the vertical ionisation energy, in eV", "methods_and_checks": ["Single points in PySCF, in a triple-zeta basis with diffuse functions (quadruple zeta for CCSD(T)), on ωB97X-D3(BJ) structures, with a shared spin–orbit shift and, unless the value is vertical, zero-point energy. A member may never have been made. The check that follows covers only the members that are marked as within it. On 24 measured vertical ionisation energies of transition metals' compounds (d⁰ and d¹⁰ halides and oxides, metallocenes and two carbonyls), ωB97M-V is off by a mean of 0.22 eV (2.3%), which passes the limit of 5% that was set beforehand, as do its trends."], "members": [{"member": "V(OMe)", "ωB97M-V": 6.62, "PBE0-D3(BJ)": 6.75, "r²SCAN-D4": 6.78, "B2GP-PLYP-D3(BJ)": 6.61, "CCSD(T)": 6.69}, {"member": "V(OMe)2", "ωB97M-V": 7.27, "PBE0-D3(BJ)": 7.25, "r²SCAN-D4": 7.26, "B2GP-PLYP-D3(BJ)": 7.17, "CCSD(T)": 7.3}, {"member": "V(OMe)3", "note": "ωB97M-V is 0.41 eV from CCSD(T) for this value, so the main value is unsure. CCSD(T) is unsure, since its triples move it by 0.89 eV for this value.", "ωB97M-V": 7.6, "PBE0-D3(BJ)": 7.39, "r²SCAN-D4": 6.9, "B2GP-PLYP-D3(BJ)": 7.01, "CCSD(T)": 7.2}, {"member": "V(OMe)4", "ωB97M-V": 7.79, "PBE0-D3(BJ)": 7.53, "r²SCAN-D4": 6.92, "B2GP-PLYP-D3(BJ)": 6.72}], "agreement": {"margin": 0.05, "all methods": {"on_each_member's_sign": {"agree": 4, "disagree": 0}, "on_each_pair's_order": {"agree": 3, "disagree": 3}}, "PBE0-D3(BJ) against ωB97M-V": {"on_each_member's_sign": {"agree": 4, "disagree": 0}, "on_each_pair's_order": {"agree": 6, "disagree": 0}, "mean_difference": -0.09, "mean_absolute_difference_as_percent_of_the_mean_size": 2.1, "mean_absolute_difference_in_changes_between_members_as_percent_of_their_mean_size": 35.4}, "r²SCAN-D4 against ωB97M-V": {"on_each_member's_sign": {"agree": 4, "disagree": 0}, "on_each_pair's_order": {"agree": 3, "disagree": 2, "too_close_to_tell": 1}, "mean_difference": -0.355, "mean_absolute_difference_as_percent_of_the_mean_size": 5.9, "mean_absolute_difference_in_changes_between_members_as_percent_of_their_mean_size": 98.4}, "B2GP-PLYP-D3(BJ) against ωB97M-V": {"on_each_member's_sign": {"agree": 4, "disagree": 0}, "on_each_pair's_order": {"agree": 3, "disagree": 3}, "mean_difference": -0.442, "mean_absolute_difference_as_percent_of_the_mean_size": 6.0, "mean_absolute_difference_in_changes_between_members_as_percent_of_their_mean_size": 95.6}, "CCSD(T) against ωB97M-V": {"on_each_member's_sign": {"agree": 3, "disagree": 0}, "on_each_pair's_order": {"agree": 2, "disagree": 1}, "mean_difference": -0.1, "mean_absolute_difference_as_percent_of_the_mean_size": 2.3, "mean_absolute_difference_in_changes_between_members_as_percent_of_their_mean_size": 48.0}}}, {"quantity": "the adiabatic ionisation energy, in eV", "methods_and_checks": ["Single points in PySCF, in a triple-zeta basis with diffuse functions (quadruple zeta for CCSD(T)), on ωB97X-D3(BJ) structures, with a shared spin–orbit shift and, unless the value is vertical, zero-point energy. A member may never have been made. Each ion has the lowest form that any start reached. Other isomers weren't searched for, and may lie lower. The check that follows covers only the members that are marked as within it. On 23 measured adiabatic ionisation energies of transition metals' compounds (small oxides, carbonyls, Cp compounds and three monofluorides), ωB97M-V is off by a mean of 0.22 eV (2.9%), which passes the limit of 5% that was set beforehand, as do its trends."], "members": [{"member": "V(OMe)", "ωB97M-V": 6.41, "PBE0-D3(BJ)": 6.5, "r²SCAN-D4": 6.5, "B2GP-PLYP-D3(BJ)": 6.34, "CCSD(T)": 6.36}, {"member": "V(OMe)2", "ωB97M-V": 7.09, "PBE0-D3(BJ)": 7.11, "r²SCAN-D4": 7.17, "B2GP-PLYP-D3(BJ)": 7.01, "CCSD(T)": 7.13}, {"member": "V(OMe)3", "note": "ωB97M-V is 0.39 eV from CCSD(T) for this value, so the main value is unsure. CCSD(T) is unsure, since its triples move it by 0.72 eV for this value.", "ωB97M-V": 6.75, "PBE0-D3(BJ)": 6.58, "r²SCAN-D4": 6.2, "B2GP-PLYP-D3(BJ)": 6.22, "CCSD(T)": 6.36}, {"member": "V(OMe)4", "ωB97M-V": 7.08, "PBE0-D3(BJ)": 6.86, "r²SCAN-D4": 6.39, "B2GP-PLYP-D3(BJ)": 6.22}], "agreement": {"margin": 0.05, "all methods": {"on_each_member's_sign": {"agree": 4, "disagree": 0}, "on_each_pair's_order": {"agree": 2, "disagree": 2, "too_close_to_tell": 2}}, "PBE0-D3(BJ) against ωB97M-V": {"on_each_member's_sign": {"agree": 4, "disagree": 0}, "on_each_pair's_order": {"agree": 5, "disagree": 0, "too_close_to_tell": 1}, "mean_difference": -0.07, "mean_absolute_difference_as_percent_of_the_mean_size": 1.8, "mean_absolute_difference_in_changes_between_members_as_percent_of_their_mean_size": 47.3}, "r²SCAN-D4 against ωB97M-V": {"on_each_member's_sign": {"agree": 4, "disagree": 0}, "on_each_pair's_order": {"agree": 3, "disagree": 2, "too_close_to_tell": 1}, "mean_difference": -0.268, "mean_absolute_difference_as_percent_of_the_mean_size": 5.2, "mean_absolute_difference_in_changes_between_members_as_percent_of_their_mean_size": 125.3}, "B2GP-PLYP-D3(BJ) against ωB97M-V": {"on_each_member's_sign": {"agree": 4, "disagree": 0}, "on_each_pair's_order": {"agree": 2, "disagree": 2, "too_close_to_tell": 2}, "mean_difference": -0.385, "mean_absolute_difference_as_percent_of_the_mean_size": 5.6, "mean_absolute_difference_in_changes_between_members_as_percent_of_their_mean_size": 119.0}, "CCSD(T) against ωB97M-V": {"on_each_member's_sign": {"agree": 3, "disagree": 0}, "on_each_pair's_order": {"agree": 2, "disagree": 0, "too_close_to_tell": 1}, "mean_difference": -0.133, "mean_absolute_difference_as_percent_of_the_mean_size": 2.4, "mean_absolute_difference_in_changes_between_members_as_percent_of_their_mean_size": 63.2}}}, {"quantity": "the adiabatic electron affinity, in eV", "methods_and_checks": ["Single points in PySCF, in a triple-zeta basis with diffuse functions (quadruple zeta for CCSD(T)), on ωB97X-D3(BJ) structures, with a shared spin–orbit shift and, unless the value is vertical, zero-point energy. A member may never have been made. Each ion has the lowest form that any start reached. Other isomers weren't searched for, and may lie lower. The check that follows covers only the members that are marked as within it. On 36 measured adiabatic electron affinities of transition metals' compounds (mostly oxides and carbonyls, with only two halides), ωB97M-V is off by a mean of 0.20 eV (9.8%), which passes the limit of 12% that was set beforehand, as do its trends."], "members": [{"member": "V(OMe)", "ωB97M-V": 0.75, "PBE0-D3(BJ)": 0.54, "r²SCAN-D4": 0.47, "B2GP-PLYP-D3(BJ)": 0.67, "CCSD(T)": 0.83}, {"member": "V(OMe)2", "note": "In the reference determinant of CCSD(T), V(OMe)2⁻ is a mixture of spins (⟨S²⟩ is 2.50, against 2.00 for a pure triplet), which makes CCSD(T) and B2GP-PLYP-D3(BJ) less sure.", "ωB97M-V": 0.37, "PBE0-D3(BJ)": 0.16, "r²SCAN-D4": 0.13, "B2GP-PLYP-D3(BJ)": 0.09, "CCSD(T)": 0.28}, {"member": "V(OMe)3", "ωB97M-V": 0.8, "PBE0-D3(BJ)": 0.76, "r²SCAN-D4": 0.6, "B2GP-PLYP-D3(BJ)": 0.67, "CCSD(T)": 0.65}, {"member": "V(OMe)4", "ωB97M-V": 1.41, "PBE0-D3(BJ)": 1.19, "r²SCAN-D4": 0.81, "B2GP-PLYP-D3(BJ)": 1.03}], "agreement": {"margin": 0.05, "all methods": {"on_each_member's_sign": {"agree": 4, "disagree": 0}, "on_each_pair's_order": {"agree": 5, "disagree": 1}}, "PBE0-D3(BJ) against ωB97M-V": {"on_each_member's_sign": {"agree": 4, "disagree": 0}, "on_each_pair's_order": {"agree": 5, "disagree": 0, "too_close_to_tell": 1}, "mean_difference": -0.17, "mean_absolute_difference_as_percent_of_the_mean_size": 20.4, "mean_absolute_difference_in_changes_between_members_as_percent_of_their_mean_size": 17.0}, "r²SCAN-D4 against ωB97M-V": {"on_each_member's_sign": {"agree": 4, "disagree": 0}, "on_each_pair's_order": {"agree": 5, "disagree": 0, "too_close_to_tell": 1}, "mean_difference": -0.33, "mean_absolute_difference_as_percent_of_the_mean_size": 39.6, "mean_absolute_difference_in_changes_between_members_as_percent_of_their_mean_size": 39.1}, "B2GP-PLYP-D3(BJ) against ωB97M-V": {"on_each_member's_sign": {"agree": 4, "disagree": 0}, "on_each_pair's_order": {"agree": 5, "disagree": 0, "too_close_to_tell": 1}, "mean_difference": -0.217, "mean_absolute_difference_as_percent_of_the_mean_size": 26.1, "mean_absolute_difference_in_changes_between_members_as_percent_of_their_mean_size": 33.1}, "CCSD(T) against ωB97M-V": {"on_each_member's_sign": {"agree": 3, "disagree": 0}, "on_each_pair's_order": {"agree": 2, "disagree": 0, "too_close_to_tell": 1}, "mean_difference": -0.0533, "mean_absolute_difference_as_percent_of_the_mean_size": 16.7, "mean_absolute_difference_in_changes_between_members_as_percent_of_their_mean_size": 53.5}}}, {"quantity": "the peak of the total cross section for ionisation by electrons, in Å²", "methods_and_checks": ["The binary-encounter-Bethe (BEB) model, on PySCF's Hartree–Fock orbitals with its threshold moved to DFT's ionisation energy, or on G₀W₀'s levels from ωB97X-D3(BJ). Both have core potentials beyond Ne. On 1 measured peak cross section of a transition metal's compound, BEB on Hartree–Fock's levels is off by 0.30 Å² (2.0%), but that is too few to judge."], "members": [{"member": "V(OMe)", "BEB on Hartree–Fock's levels": 8.5, "BEB on G₀W₀'s levels": 10.1}, {"member": "V(OMe)2", "BEB on Hartree–Fock's levels": 12.3, "BEB on G₀W₀'s levels": 14.4}, {"member": "V(OMe)3", "BEB on Hartree–Fock's levels": 16.1, "BEB on G₀W₀'s levels": 19.0}, {"member": "V(OMe)4", "BEB on Hartree–Fock's levels": 19.8, "BEB on G₀W₀'s levels": 23.5}], "agreement": {"BEB on G₀W₀'s levels against BEB on Hartree–Fock's levels": {"on_each_member's_sign": {"agree": 4, "disagree": 0}, "on_each_pair's_order": {"agree": 6, "disagree": 0}, "mean_difference": 2.57, "mean_absolute_difference_as_percent_of_the_mean_size": 18.2, "mean_absolute_difference_in_changes_between_members_as_percent_of_their_mean_size": 18.8}}}, {"quantity": "the mean static electronic polarisability, in Å³", "methods_and_checks": ["ωB97M-V without its VV10 term, in PySCF, with all electrons in x2c-TZVPPall and diffuse functions. The polarisability is the electronic part alone, from the dipole in small static fields. The check that follows covers only the members that are marked as within it. On 16 measured polarisabilities (of hydrides, halides, three metallocenes and OsO4), ωB97M-V is off by a mean of 0.31 Å³ (3.6%), which passes the limit of 6% that was set beforehand, as do its trends."], "members": [{"member": "V(OMe)", "ωB97M-V": 14.5}, {"member": "V(OMe)2", "ωB97M-V": 11.2}, {"member": "V(OMe)3", "ωB97M-V": 13.6}, {"member": "V(OMe)4", "ωB97M-V": 16.2}]}]}